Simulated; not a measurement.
{"formula": "CeNi5Sn", "space_group": "P6_3/mmc", "property": "electric field gradients and quadrupole couplings", "method": {"name": "r²SCAN", "program": "our DFT code", "known_error": "In our tests on 74 crystals, none a known magnet or with a U, 83 quadrupole couplings lay typically 10% from the measured ones, but small ones can be far off, and in four salts with nearly degenerate d orbitals Fe's Mössbauer splittings were mostly 1.6 to 3 times too large."}, "notes": ["The gradients are for atoms at rest. Vzz is the tensor's principal value of largest size. A coupling is the size of eQVzz/h, for the isotope's tabulated quadrupole moment Q (Stone, IAEA, INDC(NDS)-0833, 2021). A site's number counts its element's sites in the structure's order.", "Spin–orbit coupling is left out, which can move the gradients at and beside Ce and Sn. In our tests it moved some heavy elements' by next to nothing, and Bi's in Bi₂Se₃ by over half.", "The gradient at Ni1, Ni2, Ni3 and Ni4 is less sure than the known error says. In our repeats of gradients over 0.3 × 10²¹ V/m² that passed our other checks, our DFT code's and VASP's sizes differed by over a quarter at 17 of 48 sites of Ni and 12 of 44 of Ir, against 4% of all others.", "The gradients are those of the magnetic state, whose order, uneven filling of the orbitals or slight distortion can give a site a gradient or an asymmetry that the structure's symmetry forbids. Where it makes a site's atoms differ, the largest is given. An NQR line leaves out the hyperfine field of that order, which would split it.", "The remaining notes are on the crystal's structure and ground state.", "r²SCAN leaves the 4f electron of trivalent Ce at the Fermi level, which can make an insulator a metal. A partly filled 4f shell has several states in r²SCAN, and a calculation can end in one that is up to 0.1 eV per atom above the lowest."], "caution": "Some of these results are doubtful; see the notes after them.", "values": {"sites": {"Ce1": {"Vzz_1e21_V_per_m2": null}, "Ce2": {"Vzz_1e21_V_per_m2": null}, "Ni1": {"Vzz_1e21_V_per_m2": -3.98, "asymmetry": 0.02, "Vzz_axis": "along c", "isotope": "61Ni", "quadrupole_coupling_size_MHz": 15.6, "highest_NQR_line_MHz": 7.8}, "Ni2": {"Vzz_1e21_V_per_m2": -4.77, "asymmetry": 0.0, "Vzz_axis": "along c", "isotope": "61Ni", "quadrupole_coupling_size_MHz": 18.7, "highest_NQR_line_MHz": 9.33}, "Ni3": {"Vzz_1e21_V_per_m2": -3.03, "asymmetry": 0.04, "Vzz_axis": "along c (towards a neighbouring Sn)", "isotope": "61Ni", "quadrupole_coupling_size_MHz": 11.9, "highest_NQR_line_MHz": 5.93}, "Ni4": {"Vzz_1e21_V_per_m2": -2.56, "asymmetry": 0.2, "Vzz_axis": "at right angles to c", "isotope": "61Ni", "quadrupole_coupling_size_MHz": 10.0, "highest_NQR_line_MHz": 5.05}, "Sn": {"Vzz_1e21_V_per_m2": -10.6, "asymmetry": 0.0}}}, "structure": {"cell": {"a": 4.844, "c": 19.552}, "sites": [["Ce", "2a", 0, 0, 0], ["Ce", "2c", "1/3", "2/3", 0.25], ["Ni", "2b", 0, 0, 0.25], ["Ni", "2d", "1/3", "2/3", 0.75], ["Ni", "4f", "1/3", "2/3", 0.5431], ["Ni", "12k", 0.1663, 0.3326, 0.6462], ["Sn", "4f", "1/3", "2/3", 0.0878]], "relaxed_in": "r²SCAN", "starting_structure": "a measured one from the Crystallography Open Database"}, "ground_state": {"method": "r²SCAN", "program": "our DFT code", "energy_above_hull_meV_per_atom": 0, "magnetic_order": "antiferromagnetic"}, "notes_on_the_results": {"notes": ["In 10²¹ V/m², Vzz comes out as +2.17 (asymmetry 0.11) at Ce1 and +0.02 (asymmetry 0.86) at Ce2. That isn't given as a value, since the f shell may be partly filled, and this calculation can't be relied on for which of its orbitals are filled.", "By Löwdin's projections, Ni1's d orbitals hold 8.83 electrons, and dxy + dx²−y² − (dxz + dyz)/2 − dz² is +0.09, with z along the axis of Vzz; Ni2's d orbitals hold 8.86 electrons, and dxy + dx²−y² − (dxz + dyz)/2 − dz² is +0.04, with z along the axis of Vzz; Ni3's d orbitals hold 8.89 electrons, and dxy + dx²−y² − (dxz + dyz)/2 − dz² is +0.09, with z along the axis of Vzz. These counts move charge from anions to cations, so they compare only between sites with like neighbours, and to about 0.03 electron. A positive imbalance makes Vzz more positive, but uneven p orbitals, which aren't counted, often outweigh it.", "At Sn, a coarser mesh of k-points may change the gradient by up to a quarter, or by 0.04 × 10²¹ V/m² where it is small.", "Where the asymmetry is near 1, Vzz's sign and axis say little.", "The remaining notes are on the crystal's structure and ground state.", "DFT often gives a metal weak moments that the real one lacks, so this one's may not be real."]}, "run_times": {"this_property": ["Our DFT code, r²SCAN single point with electric field gradients, 2 runs (56 atoms, spin-polarised): 14 min (80 k-points) and 25 min (140 k-points) on 16 vCPUs (Intel Xeon).", "Our DFT code, r²SCAN single point (56 atoms, 150 k-points, spin-polarised): 26 min on 16 vCPUs (Intel Xeon).", "Together these used 17 vCPU-hours."]}}